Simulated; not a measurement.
{"formula": "RbBePO4", "space_group": "Pna2_1", "property": "relaxed structure and formation energy", "method": {"name": "r²SCAN", "program": "dft", "known_error": "On oxides and halides in our tests, it missed measured formation enthalpies by 0.07 eV per atom and volumes by 1% on average. Its competing phases and elements may have used any of our builds. Put on one zero, their energies agreed within 0.13 meV per atom in nine of ten, but about one magnetic run in fifty ended in another state."}, "notes": ["A learned potential took the relaxation's first steps, and DFT finished it. No distortion of lower symmetry was looked for, except any that an order of spins or orbitals brings, so the crystal may be unstable against one.", "The hull is built from a list of measured and predicted phases of these elements, in the same method. Most of those were relaxed by a learned potential and then loosely by DFT, which in a few left the potential's cell as it was.", "A label such as O1 counts that element's sites, in the structure's order.", "The formation energy is relative to bcc Rb, hcp Be, black P (measured enthalpies usually start from red P or else from white P, which lies higher) and O₂ molecules.", "Our list of phases has no other structure of this formula, so none was compared.", "The relaxed crystal is itself among the listed phases, one from the Materials Project.", "The gap in r²SCAN is typically 20 to 30% too narrow, by our tests."], "values": {"formation_energy_eV_per_atom": -2.697, "energy_above_hull_meV_per_atom": 0, "cohesive_energy_eV_per_atom": 5.45, "band_gap_eV": 5.96, "gap_is_direct": true, "least_direct_gap_eV": 5.96, "density_g_per_cm3": 3.39, "volume_Å3_per_atom": 13.26, "magnetic_order": "none", "dimensions_of_bonding": 3, "is_polar": true, "nearest_neighbours_Å": {"P–O": 1.52, "Be–O": 1.61, "Rb–O": 2.87}, "neighbours": {"Rb": "11 O at 2.87 to 3.41 Å [1 more O at 3.60 Å]", "Be": "4 O at 1.61 to 1.64 Å [BeO₄ tetrahedron]", "P": "4 O (1 at 1.52, 1 at 1.53 and 2 at 1.54 Å)", "O1 and O2": "1 P at 1.52 to 1.53 Å, 1 Be at 1.61 to 1.62 Å and 2 Rb at 2.94 to 3.09 Å", "O3": "1 P at 1.54 Å, 1 Be at 1.63 Å and 3 Rb (1 at 2.88, 1 at 3.19 and 1 at 3.37 Å)", "O4": "1 P at 1.54 Å, 1 Be at 1.64 Å and 3 Rb (1 at 2.87, 1 at 3.29 and 1 at 3.34 Å)"}, "shortest_distances_of_other_pairs_Å": {"Rb–Be": 3.4, "Rb–P": 3.47}, "lowest_mixture_of_other_formulas": [{"formula": "Rb5P3O10", "space_group": "C2/c", "share_of_atoms": 0.429, "formation_energy_eV_per_atom": -2.433, "structure_is_by_analogy": true}, {"formula": "RbBe2P3O10", "space_group": "C2/c", "share_of_atoms": 0.381, "formation_energy_eV_per_atom": -2.621, "structure_is_from": "the Materials Project"}, {"formula": "BeO", "space_group": "P6_3mc", "share_of_atoms": 0.191, "formation_energy_eV_per_atom": -2.978, "structure_is_from": "the Materials Project"}], "energy_above_that_mixture_meV_per_atom": -89}, "structure": {"cell": {"a": 8.603, "b": 8.62, "c": 5.005}, "sites": [["Rb", "4a", 0.0033, 0.2036, 0], ["Be", "4a", 0.1782, 0.4111, 0.4923], ["P", "4a", 0.1851, 0.584, 0.9909], ["O", "4a", 0.0087, 0.5986, 0.9873], ["O", "4a", 0.2435, 0.2403, 0.414], ["O", "4a", 0.2396, 0.4612, 0.7871], ["O", "4a", 0.2418, 0.5359, 0.2706]], "relaxed_in": "r²SCAN", "before_relaxation": {"source": "a calculated one from the Materials Project", "space_group": "Pna2_1", "cell": {"a": 8.65, "b": 8.739, "c": 5.062}, "sites": [["Rb", "4a", 0.0005, 0.2079, 0], ["Be", "4a", 0.1777, 0.4071, 0.4956], ["P", "4a", 0.1863, 0.5803, 0.9946], ["O", "4a", 0.0101, 0.5977, 0.9908], ["O", "4a", 0.2391, 0.2353, 0.4235], ["O", "4a", 0.2391, 0.4588, 0.7887], ["O", "4a", 0.2429, 0.5283, 0.2716]]}}, "notes_on_the_results": {"notes": ["Through its 4 O, Be shares corners with 4 P. Through its 4 O, P shares corners with 4 Be. That count leaves out Rb.", "No moments survive from a start with parallel spins.", "The band gap is direct, at Γ."]}, "run_times": {"relaxation_and_ground_state": ["The learned potential PET-MAD, first guess at the structure, which DFT may not use (28 atoms): 13 s on 4 vCPUs (Intel Xeon).", "r²SCAN single point (28 atoms, 24 k-points, spin-polarised): 33 s on 4 vCPUs (Intel Xeon).", "r²SCAN single point (28 atoms, 108 k-points): 8 s on 16 vCPUs (AMD EPYC).", "r²SCAN relaxation (28 atoms, 24 k-points, 5 steps): 14 s on 16 vCPUs (AMD EPYC).", "r²SCAN single point with band energies (28 atoms, 24 k-points, bands at 55 k-points): 14 s on 16 vCPUs (Intel Xeon).", "r²SCAN single point with band energies (28 atoms, 24 k-points, bands at 4 k-points): 20 s on 4 vCPUs (Intel Xeon).", "Together these used 14 vCPU-minutes."]}}